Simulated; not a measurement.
{"formula": "C9H8N2O2S", "space_group": "P2_1", "property": "spin–orbit splittings at the band edges", "method": {"name": "r²SCAN with spin–orbit coupling", "program": "dft", "known_error": "In our tests on 11 semiconductors with no atom heavier than tellurium, r²SCAN's split-off energies were typically 5% under the measured ones (in Carrier and Wei, arXiv:cond-mat/0403409), while its gaps are usually too narrow, and its spin splittings have had only one test against measurement (Sakano et al., arXiv:1205.3005)."}, "notes": ["The bands, and so the gap, were made self-consistent with spin–orbit coupling, with no atom moved.", "Coordinates of k are in the reciprocal axes of the conventional cell.", "The remaining notes are on the crystal's structure and ground state.", "In a crystal of molecules, the gap in r²SCAN+rVV10 was typically 35 to 45% narrower than by G₀W₀ in our tests."], "values": {"r²SCAN_gap_without_the_coupling_eV": 3.75, "r²SCAN_gap_with_the_coupling_eV": 3.75, "valence_top_at": "near k = (0.5, 0.38, −0.5)", "conduction_bottom_at": "near k = (0, 0.38, 0.5)", "valence_spin_splitting_meV": 1, "conduction_spin_splitting_meV": 0}, "structure": {"cell": {"a": 9.129, "b": 4.834, "c": 10.002, "beta": 91.36}, "sites": [["C", "2a", 0.0792, 0.0268, 0.2026], ["C", "2a", 0.0877, 0.22, 0.1007], ["C", "2a", 0.1992, 0.8565, 0.2316], ["C", "2a", 0.2145, 0.2439, 0.0265], ["C", "2a", 0.2511, 0.308, 0.4716], ["C", "2a", 0.2704, 0.9816, 0.6227], ["C", "2a", 0.3016, 0.5, 0.3673], ["C", "2a", 0.3269, 0.8779, 0.159], ["C", "2a", 0.3329, 0.072, 0.0561], ["H", "2a", -0.0192, 1.0067, 0.2605], ["H", "2a", -0.0062, 0.3511, 0.0783], ["H", "2a", 0.041, 0.9971, 0.6462], ["H", "2a", 0.2205, 0.3951, 0.9467], ["H", "2a", 0.3365, 0.3812, 0.2803], ["H", "2a", 0.3958, 0.6187, 0.4055], ["H", "2a", 0.4209, 0.7477, 0.1813], ["H", "2a", 0.4322, 0.087, -0.0008], ["O", "2a", 0.1812, 0.6747, 0.3352], ["O", "2a", 0.3491, 0.1348, 0.5321], ["N", "2a", 0.12, 0.2784, 0.5126], ["N", "2a", 0.1337, 0.0776, 0.6083], ["S", "2a", 0.3424, 0.7423, 0.7211]], "relaxed_in": "r²SCAN+rVV10", "starting_structure": "a measured one from the Crystallography Open Database"}, "ground_state": {"method": "r²SCAN+rVV10", "program": "dft", "energy_above_hull_meV_per_atom": 295, "magnetic_order": "none"}, "notes_on_the_results": {"notes": ["Without the coupling, neither edge is a threefold level that lies clear of the other bands, so no split-off energy is given.", "Spins at the valence edge: the band's two branches lie 1.2 meV apart. The edge lies 0.162 Å⁻¹ from the zone-boundary point k = (0.5, 0.5, −0.5), where time reversal makes them meet, and 25 meV higher than the band there. That is more than the splitting, so the edge has been moved by something else, and no linear coefficient describes it.", "Spins at the conduction edge: the band's two branches lie within 1 meV of each other. The edge lies 0.162 Å⁻¹ from the zone-boundary point k = (0, 0.5, 0.5), where time reversal makes them meet, and 53 meV lower than the band there. That is more than the splitting, so the edge has been moved by something else, and no linear coefficient describes it.", "The remaining notes are on the crystal's structure and ground state.", "Its volume ends 6% smaller than in the measured structure from which it began. The calculation leaves out thermal and zero-point expansion."]}, "run_times": {"this_property": ["r²SCAN single point (44 atoms, 24 k-points): 24 s on 4 vCPUs (AMD EPYC).", "r²SCAN single point (44 atoms, 80 k-points): 26 s on 16 vCPUs (Intel Xeon).", "r²SCAN single point with band energies, 3 runs (44 atoms, 24 k-points): from 10 s (bands at 15 k-points) to 26 s (bands at 78 k-points) on 16 vCPUs (AMD EPYC), summing to 54 s.", "r²SCAN+SOC single point with band energies (44 atoms, 24 k-points, with a search for the band edges over many further k-points): 74 s on 16 vCPUs (AMD EPYC).", "Together these used 43 vCPU-minutes."]}}